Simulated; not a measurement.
{"reaction": "[NbO(C₂O₄)(OH)(H₂O)₂] + C₂H₂O₄ ⇌ [NbO(C₂HO₄)(C₂O₄)(H₂O)₂] + H₂O", "what": "Exchange of hydroxide, oxide or water for C₂H₂O₄, to give Nb(V) with 2 × oxalate, at a net charge of 0", "ligand": {"name": "oxalate", "as_a_neutral_molecule": "C₂H₂O₄", "SMILES_without_its_movable_protons,_and_with_its_donors_numbered": "[O-:1]C(=[O:2])C([O-:3])=[O:4]"}, "about": "An equilibrium in water at 25 °C and infinite dilution, of the sort that decides what wet etches, cleans and polishes dissolve and keep in solution. A complex here has one central atom, and is given in its lowest form found, with whatever number of bound waters that has. Ions and ligands are crossed to fill series, so many of these species would really precipitate, polymerise or react further, or form too slowly to be seen, and none of that is considered.", "series": ["Exchange of hydroxide, oxide or water for C₂H₂O₄, to give M(V) with 2 × oxalate, at a net charge of 0", "Exchange of hydroxide, oxide or water for L, with a charge of 0, to give Nb(V) with 2 × L, at a net charge of 0", "Exchange of hydroxide, oxide or water for C₂H₂O₄, to give Nb(V) with n × oxalate, at a net charge of 0", "Exchange of hydroxide, oxide or water for C₂H₂O₄, to give Nb(V) with 2 × oxalate, at a net charge of q"], "method": {"solvent": "There are two models of the water, both inside a continuum. The fuller one gives each solute 12 explicit outer waters, beyond any that are bound to its centre. The other has no outer waters. The continuum has no hydrogen bonds, and hydrates small or highly charged ions too weakly, so without outer waters a reaction that neutralises charge is often too favourable by many powers of ten.", "structures": "The learned potential OrbMol-v2, with a cheap continuum and corrections from DFT, searched the number of bound waters, the donors, the protons' places, the shape and the conformation. The lowest forms were then relaxed in B3LYP-D4 by PySCF, in C-PCM water with SMD's radii, with def2-SVP on H to F, def2-TZVP on heavier atoms (less the main groups' f functions), and diffuse functions on N, chalcogens and halogens. They were ranked by their free energy in ωB97M-V, the main method, less 8 kJ/mol for each bound water, which is our estimate of its gain from outer waters. The lowest was given outer waters, as were any close second and any likely form with one or two more bound waters, which may last only among outer ones. The lowest of those was then taken, by that method and the potential's vibrations, or by DFT's own where those were in doubt. It's used in every method. The model with no outer waters uses the form from which that cluster was begun, which needn't be its own lowest. Except under its clusters, a species is described below as it is with no outer waters.", "outer_waters": "The learned potential searched about 250 arrangements of the outer waters on that form, and B3LYP-D4 relaxed the whole of the likeliest cluster in which the solute keeps its protons and ligands. Its vibrations are from one-sided differences of DFT's forces, less the potential's estimate of their anharmonic error. A solute X has the chemical potential of X(H₂O)₁₂, less that of (H₂O)₁₂ at a twelfth of the liquid's concentration. One minimum so stands for the liquid's many arrangements. Bound waters may come off as it relaxes, which leaves more than 12 outer ones, and those further ones are subtracted at water's own chemical potential. The solute's conformation isn't searched again among the waters, so it may keep an inner hydrogen bond that they would really open. A free ligand, or an ion with only water's ligands, usually has the mean of two or three independent searches. Any CCSD(T) value with outer waters is ωB97M-V's, plus what CCSD(T) changes in the reaction without them, in which each proton is for this counted as H₃O⁺ less H₂O. There is none if a species has another form among the waters.", "free_energies": "All methods share the terms for nuclear motion: a rigid rotor with B3LYP-D4's unscaled harmonic vibrations, from differences of its forces, with Grimme's free-rotor entropy for modes under about 100 cm⁻¹. Small imaginary wavenumbers, which waters' nearly free turns often give, count as real. The terms include the spin's multiplicity and the symmetry number, which for a complex and its clusters is that of its donors on the nearest ideal polyhedron, halved if it's chiral and its ligand isn't. A linear complex has the whole molecule's, if that is larger. Other forms, conformers and orbital degeneracy aren't counted. Solutes are at 1 mol/L, and water is the pure liquid.", "stand_ins": "So it searched again, with a closed-shell element standing in for the centre, for the outer waters of [NbO(C₂O₄)(OH)(H₂O)₂], and for the outer waters of [NbO(C₂HO₄)(C₂O₄)(H₂O)₂]. DFT relaxed both results with the real element, and the second was taken if it was clearly lower or a new form.", "energies": "Final energies are single points by PySCF, in the def2-TZVPD basis with density fitting, in SMD's continuum of water at 25 °C, with SMD18's radii for Br and I and at least 2 Å for each metal. Elements past Kr have def2's scalar-relativistic core potentials, and there is no other relativity, no spin–orbit coupling and no counterpoise correction. The second continuum is C-PCM, with 1.2 times the van der Waals radii (1.32 Å for H, and at least 2.4 Å for metals) and no surface tensions. The values in a vacuum are on the same structures. There most ions with two or more negative charges don't bind their last electrons, which only the basis holds in. CCSD(T) is a composite estimate of its basis limit in a vacuum, with ωB97M-V's solvation energy added: Hartree–Fock in quadruple zeta, MP2's correlation extrapolated from triple and quadruple zeta (both by PySCF), and Psi4's DLPNO-CCSD(T) less its local MP2 in triple zeta, with its normal cut-offs, but for a tight one on pairs and looser ones on triples. The bases are jun-cc-pV(n+d)Z for H, B to F and Al to Cl, cc-pwCVnZ for the d block, and aug-cc-pwCVnZ less its highest diffuse shell for the heavier p block, with core potentials from Cu on. The d block's outer cores and the heavier p block's d shells are correlated, and other cores are frozen. On 14 small reactions of ours, the local approximation was 0.014 eV (0.6% of their mean size) from canonical CCSD(T) on average, and at most 0.04 eV (3%), and bound every complex a little too weakly. The local approximation can err more for a metal's oxo ions than for other species. On seven such reactions it was within 0.04 eV of canonical CCSD(T) for four, and off by 1.0, 2.2 and 2.3 powers of ten for the rest, the last being for HMnO₄'s pKa with no outer waters, which it puts at −2.0 against the canonical −4.3 (about 50% off).", "water": "With outer waters, a water molecule's chemical potential is the step from (H₂O)₁₂ to (H₂O)₁₃, by the means of about 16 searches of each. Without them, it's that of one molecule in the continuum, at 55.34 mol/L.", "properties": "Charges, spins and Wiberg's bond orders are of ωB97M-V's orbitals in SMD, in intrinsic atomic orbitals that are built on the free atoms' Hartree–Fock orbitals. The frontier levels are that calculation's too, where the lowest empty one is often a diffuse state, and the dipole is about the centre of mass.", "tests": "Of 464 species that were searched again with twice the starts, 13 came out over 14 kJ/mol lower with outer waters, which is 2.5 powers of ten in a constant, and 13 as much higher. The largest fall was 25 kJ/mol. Of 925 searches of outer waters on ions that had several, 1 ended over 25 kJ/mol above their middle one, or the lower of two. Such a stray is left out, but wouldn't be noticed in a complex with a ligand, which nearly always has only one. In 189 reactions with no outer waters, ωB97M-V/def2-QZVPPD was 2.9 kJ/mol from the main method on average (4.2% of their free energies' mean size). In 189 reactions with no outer waters, ωB97M-V by Psi4 was 0.9 kJ/mol from the main method on average (1.3% of their free energies' mean size).", "runs": "The runs below include those on rival forms, whose warnings needn't apply to the forms that are used."}, "results": [{"model": "with 12 outer waters", "equation": "[NbO(C₂O₄)(OH)(H₂O)₂] + C₂H₂O₄ ⇌ [NbO(C₂HO₄)(C₂O₄)(H₂O)₂] + H₂O", "known_error": "We found too few measured constants of this sort to check it. As a rough guide, this is the check of our binding constants. Against 553 binding constants that were measured, or follow from measured constants, ωB97M-V's values with 12 outer waters were 2.5 powers of ten off on average (50% of their mean size), with a mean error of +1.8.", "scatter": "Independent searches of one solute's outer waters scatter by about 6 kJ/mol, which here is a standard deviation of about 1.5 in the value.", "log₁₀ K of exchange": {"ωB97M-V": 0.1, "PBE0-D3(BJ)": -0.6, "r²SCAN-D4": -0.4, "CCSD(T)": 0.6}, "agreement": "The 4 methods differ in sign, and span 1.2. They share the structures and the model of the water, whose errors aren't in that spread."}, {"model": "with no outer waters", "equation": "[NbO(C₂O₄)(OH)(H₂O)₂] + C₂H₂O₄ ⇌ [NbO(C₂HO₄)(C₂O₄)(H₂O)₂] + H₂O", "known_error": "We found too few measured constants of this sort to check it. As a rough guide, this is the check of our binding constants. Against 553 binding constants that were measured, or follow from measured constants, ωB97M-V's values with no outer waters were 9.3 powers of ten off on average (185% of their mean size), with a mean error of +9.3.", "log₁₀ K of exchange": {"ωB97M-V": 0.4, "PBE0-D3(BJ)": -0.3, "r²SCAN-D4": 0.5, "LC-ωPBE-D3(BJ)": 0.2, "CCSD(T)": 0.9}, "agreement": "The 5 methods differ in sign, and span 1.2. They share the structures and the model of the water, whose errors aren't in that spread.", "in_another_continuum": {"ωB97M-V in C-PCM": -0.1}}], "free_energy's_parts_kJ_per_mol": {"ωB97M-V energy in a vacuum": -48.8, "ωB97M-V SMD solvation": 14.4, "B3LYP-D4 nuclear motion, with spin and symmetry": 32.2, "total with no outer waters": -2.3, "ωB97M-V change to the model with outer waters": 1.7, "total with 12 outer waters": -0.6}, "species": [{"species": "[NbO(C₂O₄)(OH)(H₂O)₂]", "spin": "singlet", "coordination_number": 6, "shape": "distorted octahedral", "opposite_each_other": ["H₂O and O", "H₂O and carboxyl O of C₂O₄", "OH and carboxyl O of C₂O₄"], "bonds_to_the_centre": [{"donor": "carboxyl O of C₂O₄", "B3LYP-D4_lengths_Å": [2.055, 2.12], "ωB97M-V_bond_orders": [0.56, 0.46]}, {"donor": "O", "B3LYP-D4_lengths_Å": [1.718], "ωB97M-V_bond_orders": [1.92]}, {"donor": "OH", "B3LYP-D4_lengths_Å": [1.918], "ωB97M-V_bond_orders": [0.94]}, {"donor": "H₂O", "B3LYP-D4_lengths_Å": [2.162, 2.356], "ωB97M-V_bond_orders": [0.38, 0.21]}], "ωB97M-V_charges_e": {"Nb": 1.85, "C₂O₄": -1.27, "H₂O, on average": 0.2, "OH": -0.36, "O": -0.62}, "most_positive_proton": {"on": "O", "ωB97M-V_charge_e": 0.46, "B3LYP-D4_bond_length_Å": 0.973}, "ωB97M-V_levels_eV": {"highest filled": -10.309, "lowest empty": 0.158}, "ωB97M-V_dipole_D": 19.61, "ωB97M-V_SMD_solvation_energy_kJ_per_mol": -225.4, "CCSD_T1_diagnostic": 0.021, "B3LYP-D4_zero_point_energy_kJ_per_mol": 239.5, "symmetry_number": 0.5, "searched": {"relaxations by the learned potential": 660, "constitutions ranked by DFT": 84, "forms that DFT began to relax": 11}, "other_forms": [{"form": "[NbO(C₂O₄)(OH)(H₂O)₃]", "spin": "singlet", "shape": "pentagonal bipyramidal", "donors": {"carboxyl O of C₂O₄": 2, "H₂O": 3, "O": 1, "OH": 1}, "free_energy_above_it_with_no_outer_waters_kJ_per_mol": {"ωB97M-V": 6.9, "PBE0-D3(BJ)": 12.0, "r²SCAN-D4": 6.1, "LC-ωPBE-D3(BJ)": 11.4}}, {"form": "[NbO(C₂HO₄)(OH)₂(H₂O)₂]", "spin": "singlet", "shape": "octahedral", "donors": {"carboxyl O of C₂HO₄": 1, "H₂O": 2, "O": 1, "OH": 2}, "the_ligands'_movable_protons_are_on": {"carboxyl O": 1}, "free_energy_above_it_with_no_outer_waters_kJ_per_mol": {"ωB97M-V": 18.1, "PBE0-D3(BJ)": 16.9, "r²SCAN-D4": 14.3, "LC-ωPBE-D3(BJ)": 20.5}}], "forms_compared_with_outer_waters": {"about": "Each is from its own search, and as DFT left it. Their free energies are by ωB97M-V and the learned potential's vibrations, and are unsure by about 10 kJ/mol. ", "forms": [{"form": "[NbO(C₂O₄)(OH)(H₂O)₂]", "spin": "singlet", "shape": "octahedral", "donors": {"carboxyl O of C₂O₄": 2, "H₂O": 2, "OH": 1, "O": 1}, "free_energy_kJ_per_mol": 0}, {"form": "[NbO(C₂O₄)(OH)(H₂O)₃]", "spin": "singlet", "shape": "pentagonal bipyramidal", "donors": {"carboxyl O of C₂O₄": 2, "H₂O": 3, "O": 1, "OH": 1}, "free_energy_kJ_per_mol": 10}]}, "its_clusters_with_outer_waters": [{"hydrogen_bonds_given_to_the_outer_waters": 5, "hydrogen_bonds_taken_from_them": 4, "ωB97M-V_charge_on_them_e": 0.3, "B3LYP-D4_bonds_to_the_centre_Å": {"carboxyl O of C₂O₄": [2.072, 2.144], "O": [1.736], "OH": [1.902], "H₂O": [2.105, 2.316]}, "ωB97M-V_chemical_potential_less_that_with_no_outer_waters_kJ_per_mol": -25.2}]}, {"species": "C₂H₂O₄", "spin": "singlet", "the_ligands'_movable_protons_are_on": {"carboxyl O": 2}, "most_positive_proton": {"on": "O", "ωB97M-V_charge_e": 0.444, "B3LYP-D4_bond_length_Å": 0.978}, "ωB97M-V_most_negative_donor's_charge_e": -0.55, "ωB97M-V_levels_eV": {"highest filled": -10.83, "lowest empty": 0.26}, "ωB97M-V_dipole_D": 4.28, "ωB97M-V_SMD_solvation_energy_kJ_per_mol": -45.9, "CCSD_T1_diagnostic": 0.0162, "B3LYP-D4_zero_point_energy_kJ_per_mol": 126.8, "symmetry_number": 1, "searched": {"relaxations by the learned potential": 176, "constitutions ranked by DFT": 1, "forms that DFT began to relax": 4}, "its_clusters_with_outer_waters": [{"hydrogen_bonds_given_to_the_outer_waters": 2, "hydrogen_bonds_taken_from_them": 3, "ωB97M-V_charge_on_them_e": 0.19, "ωB97M-V_chemical_potential_less_that_with_no_outer_waters_kJ_per_mol": -1.9}, {"hydrogen_bonds_given_to_the_outer_waters": 2, "hydrogen_bonds_taken_from_them": 2, "ωB97M-V_charge_on_them_e": 0.16, "ωB97M-V_chemical_potential_less_that_with_no_outer_waters_kJ_per_mol": -6.9}, {"hydrogen_bonds_given_to_the_outer_waters": 2, "hydrogen_bonds_taken_from_them": 4, "ωB97M-V_charge_on_them_e": 0.23, "ωB97M-V_chemical_potential_less_that_with_no_outer_waters_kJ_per_mol": -8.8}]}, {"species": "[NbO(C₂HO₄)(C₂O₄)(H₂O)₂]", "spin": "singlet", "coordination_number": 7, "shape": "distorted pentagonal bipyramidal", "opposite_each_other": ["O and carboxyl O of C₂HO₄"], "bonds_to_the_centre": [{"donor": "carboxyl O of C₂O₄", "B3LYP-D4_lengths_Å": [2.079, 2.091], "ωB97M-V_bond_orders": [0.55, 0.54]}, {"donor": "carboxyl O of C₂HO₄", "B3LYP-D4_lengths_Å": [2.121, 2.404], "ωB97M-V_bond_orders": [0.47, 0.19]}, {"donor": "O", "B3LYP-D4_lengths_Å": [1.706], "ωB97M-V_bond_orders": [1.99]}, {"donor": "H₂O", "B3LYP-D4_lengths_Å": [2.197, 2.256], "ωB97M-V_bond_orders": [0.37, 0.33]}], "ωB97M-V_charges_e": {"Nb": 1.83, "C₂HO₄": -0.52, "C₂O₄": -1.21, "H₂O, on average": 0.22, "O": -0.55}, "the_ligands'_movable_protons_are_on": {"carboxyl O": 1}, "most_positive_proton": {"on": "O", "ωB97M-V_charge_e": 0.453, "B3LYP-D4_bond_length_Å": 0.981}, "ωB97M-V_levels_eV": {"highest filled": -10.376, "lowest empty": -0.189}, "ωB97M-V_dipole_D": 21.35, "ωB97M-V_SMD_solvation_energy_kJ_per_mol": -226.1, "CCSD_T1_diagnostic": 0.0205, "B3LYP-D4_zero_point_energy_kJ_per_mol": 313.2, "symmetry_number": 0.5, "searched": {"relaxations by the learned potential": 308, "constitutions ranked by DFT": 32, "forms that DFT began to relax": 9}, "B3LYP-D4_harmonic_wavenumbers_cm⁻¹": "34 48 66 81 86 118 137 164 172 187 212 218 228 244 259 268 278 293 317 333 345 368 380 438 473 482 490 499 570 582 605 642 672 714 742 786 846 849 887 916 973 1205 1252 1308 1378 1454 1553 1608 1732 1742 1758 1769 3620 3698 3717 3778 3788", "B3LYP-D4_atoms_Å": "Nb 0.000 0.000 0.000; O 0.146 -0.388 2.368; C 1.199 -0.918 2.703; O 1.511 -1.148 3.941; C 2.209 -1.335 1.603; O 1.778 -1.077 0.418; O 3.266 -1.857 1.915; O 1.481 1.435 0.348; C 1.192 2.677 0.596; O 1.993 3.572 0.793; C -0.340 2.904 0.614; O -0.980 1.794 0.376; O -0.850 3.987 0.826; O -0.475 -2.205 -0.027; O -2.144 -0.360 0.321; O 0.083 0.047 -1.703; H 2.393 -1.574 4.001; H -1.134 -2.503 -0.679; H 0.309 -2.767 -0.156; H -2.629 0.428 0.625; H -2.439 -1.117 0.858", "its_clusters_with_outer_waters": [{"hydrogen_bonds_given_to_the_outer_waters": 5, "hydrogen_bonds_taken_from_them": 6, "ωB97M-V_charge_on_them_e": 0.31, "B3LYP-D4_bonds_to_the_centre_Å": {"carboxyl O of C₂O₄": [2.111, 2.126], "carboxyl O of C₂HO₄": [2.127, 2.351], "O": [1.724], "H₂O": [2.094, 2.195]}, "ωB97M-V_chemical_potential_less_that_with_no_outer_waters_kJ_per_mol": -38.4}], "the_first_cluster's_B3LYP-D4_atoms_Å": "Nb 0.000 0.000 0.000; O 1.179 0.127 2.030; C 2.286 -0.424 2.054; O 3.027 -0.430 3.099; C 2.736 -1.114 0.732; O 1.861 -1.011 -0.196; O 3.819 -1.685 0.634; O 1.450 1.423 -0.626; C 1.236 2.697 -0.572; O 1.995 3.574 -0.953; C -0.142 3.002 0.056; O -0.784 1.928 0.354; O -0.555 4.144 0.242; O -0.296 -2.130 0.436; O -1.638 -0.142 1.297; O -0.655 -0.212 -1.581; H 3.942 -0.938 3.045; H -1.225 -2.486 0.316; H 0.290 -2.773 -0.078; H -2.373 0.562 1.340; H -1.965 -0.937 1.830; O -2.762 -2.066 2.652; H -3.021 -2.568 1.851; H -3.554 -1.543 2.934; O -3.279 -1.151 -1.833; H -2.362 -0.798 -1.874; H -3.483 -1.445 -2.734; O -2.776 -3.052 0.066; H -3.071 -2.450 -0.662; H -2.819 -3.951 -0.294; O 1.000 -3.945 -0.931; H 1.959 -3.806 -1.144; H 0.962 -4.794 -0.465; O -3.676 1.433 1.471; H -3.468 2.398 1.547; H -4.142 1.309 0.604; O 0.789 6.603 -0.117; H 0.154 7.225 0.267; H 0.361 5.726 -0.021; O -2.976 4.070 1.684; H -2.156 4.161 1.150; H -3.608 4.688 1.284; O 5.246 -1.620 3.015; H 5.157 -1.976 2.110; H 5.264 -2.394 3.602; O -4.845 0.938 -0.926; H -4.331 0.174 -1.282; H -5.754 0.614 -0.843; O 3.622 -3.448 -1.530; H 3.837 -2.824 -0.801; H 4.212 -4.206 -1.399; O -4.714 -0.291 3.351; H -5.633 -0.496 3.122; H -4.434 0.404 2.707; O -0.080 -2.830 3.229; H -1.031 -2.623 3.304; H 0.097 -2.598 2.298"}], "run_times": ["a search by a learned potential (OrbMol-v2, with a cheap continuum), with single points by B3LYP-D4 in C-PCM water in PySCF (22 atoms): 235 s on 16 vCPUs (Intel Xeon).", "relaxation of the likeliest forms by B3LYP-D4 in C-PCM water, in PySCF, 3 runs (13 to 19 atoms): 94 to 748 s each on 8 vCPUs (AMD EPYC).", "a search by a learned potential (OrbMol-v2, with a cheap continuum), with single points and forces by B3LYP-D4 in C-PCM water in PySCF, 3 runs (22 to 27 atoms): 446 to 860 s each on 16 vCPUs (AMD EPYC).", "a search by a learned potential (OrbMol-v2, with a cheap continuum), with single points by B3LYP-D4 in C-PCM water in PySCF, 2 runs (3 to 8 atoms): 18 to 63 s each on 8 vCPUs (AMD EPYC).", "relaxation of the likeliest forms by B3LYP-D4 in C-PCM water, in PySCF, 2 runs (3 to 8 atoms): 17 to 76 s each on 4 vCPUs (AMD EPYC).", "vibrations by B3LYP-D4 in C-PCM water, in PySCF, 2 runs (3 to 8 atoms): 5 to 92 s each on 4 vCPUs (AMD EPYC).", "def2-TZVPD single points in PySCF, in four functionals in SMD water, and in ωB97M-V also in C-PCM and a vacuum, 11 runs (3 to 19 atoms): 11 to 914 s each on 4 vCPUs (AMD EPYC, Intel Xeon).", "vibrations by B3LYP-D4 in C-PCM water, in PySCF, 4 runs (16 to 21 atoms): 258 to 733 s each on 16 vCPUs (AMD EPYC).", "a search of outer waters by a learned potential (OrbMol-v2, with a cheap continuum), 6 runs (44 to 57 atoms): 622 to 1,367 s each on 32 vCPUs (AMD EPYC, Intel Xeon).", "relaxation with outer waters by B3LYP-D4 in C-PCM water, in PySCF, 7 runs (44 to 55 atoms): 292 to 1,793 s each on 16 vCPUs (AMD EPYC, Intel Xeon).", "a search of outer waters by a learned potential (OrbMol-v2, with a cheap continuum), with a closed-shell stand-in for the centre, 3 runs (52 to 57 atoms): 713 to 1,703 s each on 32 vCPUs (AMD EPYC, Intel Xeon).", "def2-TZVPD single points in PySCF, in three functionals in SMD water, 3 runs (52 to 57 atoms): 755 to 1,131 s each on 32 vCPUs (AMD EPYC).", "vibrations with outer waters by B3LYP-D4 in C-PCM water, in PySCF, 8 runs (44 to 57 atoms): 1,257 to 2,671 s each on 32 vCPUs (AMD EPYC, Intel Xeon).", "def2-TZVPD single points in PySCF, in three functionals in SMD water, 3 runs (44 atoms): 649 to 722 s each on 16 vCPUs (AMD EPYC, Intel Xeon).", "relaxation of the likeliest forms by B3LYP-D4 in C-PCM water, in PySCF (24 atoms): 870 s on 16 vCPUs (AMD EPYC).", "def2-TZVPD single points in PySCF, in four functionals in SMD water, and in ωB97M-V also in C-PCM and a vacuum, 4 runs (21 to 24 atoms): 693 to 932 s each on 8 vCPUs (AMD EPYC).", "relaxation with outer waters by B3LYP-D4 in C-PCM water, in PySCF, 2 runs (57 atoms): 850 to 982 s each on 32 vCPUs (AMD EPYC)."]}